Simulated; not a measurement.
{"formula": "Lu4Ru7Ge6", "space_group": "Im-3m", "property": "optical response and colour of a metal", "method": {"name": "r²SCAN", "program": "dft", "known_error": "In our tests on 21 metals, its reflectance near 633 nm missed the measured one by 4 percentage points in the median, but by 19 to 28 in copper, TiN and AuAl₂, and in an earlier test by 38 in VN."}, "notes": ["The spectrum is that of independent particles, without local fields or spin–orbit coupling. The free electrons' damping isn't calculated, but taken as 0.1 eV. The transitions between bands are smeared by 0.1 eV, and their lifetimes, which would smooth peaks and dips, are left out.", "A reflectance is a flat surface's at normal incidence, and the colour is that of its mirror reflection in daylight. They and ε are means over polarisations. The film is free-standing and has that mean ε, and the sunlight is AM1.5G. The sphere is far smaller than the wavelength, and a value for a range is a mean over photon energy. The dip is the lowest clear local minimum from 390 to 750 nm, and its place is only rough.", "The lowest plasmon is taken as the first energy at which ε₁ rises through zero with an ε₂ under 2, or under 5 if that zero is sharp. The strongest peak of energy loss can lie far higher. Over 8 eV ε₁ often grazes zero, so the plasmon can be many eV wide, and another zero could have counted. Its energy hasn't been tested against measurement."], "structure": {"cell": {"a": 8.239}, "sites": [["Lu", "8c", 0.25, 0.25, 0.25], ["Ru", "2a", 0, 0, 0], ["Ru", "12d", 0.25, 0, 0.5], ["Ge", "12e", 0.3143, 0, 0]], "relaxed_in": "r²SCAN", "starting_structure": "a measured one from the Crystallography Open Database"}, "values": {"unscreened_plasma_energy_of_free_electrons_eV": 2.3, "lowest_plasmon_eV": 17.53, "interband_onset_eV": null, "reflectance_percent": {"450 nm": 46, "550 nm": 53, "633 nm": 54, "650 nm": 55}, "permittivity_at_633_nm": {"ε1": 4.7, "ε2": 25}, "dip_in_reflectance": {"wavelength_nm": 460, "reflectance_percent": 44}, "interband_ε2": {"0.5 eV": 49, "0.75 eV": 40, "1 eV": 28, "1.25 eV": 32, "1.5 eV": 23, "2 eV": 25, "3 eV": 21, "5 eV": 12}, "colour_CIELAB": {"L*": 78, "a*": 1, "b*": 6, "C*": 6}, "sunlight_absorbed_by_an_opaque_piece_percent": 46, "daylight_through_a_10_nm_film_percent": 22, "absorption_of_a_small_sphere_in_water_um2_per_um3": {"400 to 700 nm": 12, "700 to 1350 nm": 4.6}, "mean_interband_ε2_from_800_to_2500_nm": 33}, "ground_state": {"method": "r²SCAN", "program": "dft", "energy_above_hull_meV_per_atom": 3, "magnetic_order": "none"}, "notes_on_the_results": {"notes": ["The mean ε₁ first rises through zero at 0.55 eV, but with an ε₂ of 48 that is too damped to count as a plasmon. The lowest zero that is sharp, or has little loss, is the plasmon at 17.53 eV.", "Up to 8 eV, the mean ε₂ of the transitions between bands has local peaks of 21 at 3.0 eV and 12 at 5.0 eV. It is already over 1 at 0.3 eV, the lowest energy that is looked at, so no onset is given. A clear window, in which it stays under 1 just above the plasmon, is looked for only where the plasmon lies under 5 eV.", "Between 0.5 and 5 eV, a small sphere of it in water absorbs with its most prominent peak at 3.97 eV, where its cross-section for each volume is 41 μm² per μm³ and ε is −0.44 + 9.3i. The sphere's plasmon needs ε₁ near −3.5 and a small ε₂."]}, "run_times": {"this_property": ["r²SCAN single point with independent-particle optics (17 atoms, 6×6×6 k-mesh, 289 bands, k·p interpolation between the k-points): 2.1 min on 4 vCPUs (AMD EPYC)."]}}